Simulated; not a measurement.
{"material": "amorphous Be₀.₈Al₀.₂O₁.₁ on monolayer MoS₂", "family": "amorphous insulators on monolayer channels", "design": {"channel": "MoS2", "host": "Be", "guest": "Al", "share": 0.2, "nitrogen": 0}, "what": "one periodic stack of amorphous Be₀.₈Al₀.₂O₁.₁ and monolayer MoS₂, with two interfaces", "formula": "Al16Be64Mo12H8O92S24", "method": "A stack is periodic, with one perfect trigonal prismatic sheet of 12 formula units between the two faces of a film of the insulator. The film was melted and quenched alone by the learned potential PET-MAD, with every mass set to 25 u, and four hydrogens on each face, which extra anions balance (two H₂O in an oxide). Restraints kept it within 21 Å, the anions apart, and each hydrogen on an anion near its face. That potential, with D3's dispersion, laid the sheet on the film and set the stack's height. Then r²SCAN+rVV10 relaxed its atoms for up to about eight steps at Γ, and r²SCAN at one other k-point lined up the sheet and the film's middle by the potentials at their atoms. The insulator's edges are medians over 6 cells of the glass alone, which PET-MAD quenched and r²SCAN relaxed. They are from PBE0 with 1/ε∞ of exact exchange, in one snapshot of PET-MAD's zero-point and 300 K vibrations. The sheet is cut from the 2H crystal, as r²SCAN+rVV10 relaxes that. Its edges are the free sheet's in HSE06, each moved as spin–orbit coupling moves r²SCAN's. The code is our DFT code, but for the crystal, the spin–orbit shifts and the glass's ε∞, which are VASP's.", "check_against_measurements": {"summary": "This method failed its check, against 20 barriers for holes by photoemission on MoS₂ and WS₂ of one or more layers. A change of insulator was 1.31 eV off (root mean square), where 0.5 was allowed and predicting no change gives 1.28. The values were 1.0 eV off, and the worst, one each of TiO₂ and ZnO, 2.5 eV. Three changes of channel on silica were 0.95 eV off, against 0.57. Six conduction edges by internal photoemission were from 0.4 eV too low to 1.4 eV too high. These figures are from before hydrogen was tethered to the anions in the melt. The channel's gap, which the barrier for electrons subtracts, is unchecked, as are the density, the permittivity and the bonds.", "properties": {}}, "caveats": ["The barriers rest on the dipoles of the film's faces, which the potential and the assumed amount of hydrogen set, and the standard errors leave that out. The potential feels no long-range field, and nothing keeps a film unpolarised. So a stack's barriers are for the film's middle, between faces whose own can differ by 2 eV. An insulator that is grown on a sheet may meet it quite differently, and its screening of the sheet's gap isn't included.", "A stack has a gap if r²SCAN gives it over 0.3 eV at its one k-point. The others are averaged in, and the mean is unsound if they are the majority.", "By our own rule, a cell is partly crystallised if its cations' strongest Bragg peak is over half a perfect crystal's. Glassy ones have 0.15 to 0.4 of it, and some lie between.", "The hybrid's gaps of these glasses can miss those of real films by about 2 eV either way. Silica's is 9.9 eV against a measured 8.9 (Afanas'ev and Stesmans, 2000).", "The quick quench leaves defects in some films, such as molecules of water, or silicon with under four anions."], "this_stack": {"electron_barrier_ev": 3.507, "hole_barrier_ev": 2.406, "r2scan_gap_at_one_k_point_ev": 2.061}, "mean_of_all_stacks": {"electron_barrier_ev": 3.667, "hole_barrier_ev": 2.246, "percent_with_a_gap": 100.0}, "partly_crystallised": false, "strongest_bragg_peak_of_the_cations": 0.14, "closest_pair_across_without_hydrogen": {"atoms": "S–O", "angstrom": 2.9}, "hydrogens_on_no_anion": 0, "oxygens_with_two_or_more_hydrogens": 0, "quench_ps": 15.3, "structure_from_learned_potential": {"lattice_angstrom": [[11.0, 0.0, 0.0], [-5.5, 9.526, 0.0], [0.0, 0.0, 25.08]], "sites_fractional": [["Mo", 0.1816, 0.6678, 0.0585], ["S", 0.8489, 0.3373, 0.9969], ["S", 0.8502, 0.3368, 0.1209], ["Mo", 0.3492, 0.0032, 0.059], ["S", 0.0151, 0.6693, 0.9968], ["S", 0.017, 0.6705, 0.121], ["Mo", 0.1824, 0.1703, 0.0586], ["S", 0.8487, 0.836, 0.997], ["S", 0.8502, 0.8382, 0.1212], ["Mo", 0.3488, 0.503, 0.0588], ["S", 0.0162, 0.17, 0.9965], ["S", 0.0165, 0.1706, 0.1207], ["Mo", 0.5182, 0.8362, 0.0582], ["S", 0.1823, 0.5021, 0.9963], ["S", 0.1819, 0.5029, 0.1207], ["Mo", 0.5165, 0.3372, 0.0597], ["S", 0.1827, 0.0033, 0.9967], ["S", 0.1827, 0.0041, 0.1206], ["Mo", 0.6825, 0.6706, 0.0598], ["S", 0.3506, 0.3369, 0.9971], ["S", 0.3481, 0.3363, 0.121], ["Mo", 0.8498, 0.0038, 0.0587], ["S", 0.5168, 0.6687, 0.9968], ["S", 0.5149, 0.67, 0.121], ["Mo", 0.6838, 0.1697, 0.0591], ["S", 0.3495, 0.8362, 0.9974], ["S", 0.3511, 0.8353, 0.1191], ["Mo", 0.8495, 0.5035, 0.0594], ["S", 0.5168, 0.1697, 0.998], ["S", 0.5162, 0.169, 0.1213], ["Mo", 0.0158, 0.8365, 0.059], ["S", 0.6837, 0.5055, 0.9987], ["S", 0.6833, 0.5043, 0.1219], ["Mo", 0.0161, 0.3365, 0.0585], ["S", 0.684, 0.0042, 0.9966], ["S", 0.6831, 0.003, 0.1206], ["O", 0.1769, 0.1028, 0.7857], ["Be", 0.129, 0.0583, 0.4313], ["O", 0.2708, 0.2292, 0.3025], ["Al", 0.5736, 0.8058, 0.431], ["Be", 0.1439, 0.4222, 0.4589], ["Be", 0.1633, 0.5864, 0.5635], ["O", 0.3528, 0.0395, 0.2994], ["O", 0.741, 0.9679, 0.774], ["Be", 0.4219, 0.2309, 0.4264], ["Be", 0.8501, 0.2516, 0.4261], ["O", 0.2048, 0.7234, 0.5878], ["Be", 0.5728, 0.4161, 0.3717], ["Be", 0.8959, 0.5826, 0.6462], ["O", 0.5021, 0.695, 0.2931], ["Be", 0.4113, 0.074, 0.7563], ["O", 0.9059, 0.8402, 0.5405], ["O", 0.1164, 0.0938, 0.6872], ["O", 0.1538, 0.6999, 0.4202], ["O", 0.2224, 0.5303, 0.7035], ["Be", 0.8402, 0.7018, 0.7354], ["O", 0.4412, 0.8058, 0.7117], ["O", 0.1178, 0.1101, 0.5567], ["Al", 0.4526, 0.2858, 0.8455], ["O", 0.5757, 0.4096, 0.4418], ["O", 0.2703, 0.6751, 0.7997], ["Be", 0.4161, 0.6579, 0.8219], ["O", 0.3307, 0.5464, 0.8675], ["O", 0.9754, 0.4643, 0.7566], ["Al", 0.7316, 0.8199, 0.8065], ["O", 0.3339, 0.866, 0.5056], ["Be", 0.8018, 0.644, 0.3426], ["O", 0.1151, 0.3004, 0.5003], ["O", 0.4821, 0.4873, 0.3564], ["Be", 0.4121, 0.3387, 0.6827], ["O", 0.3818, 0.3857, 0.5194], ["Al", 0.6654, 0.2468, 0.7827], ["O", 0.3582, 0.108, 0.5533], ["Be", 0.9995, 0.9144, 0.4927], ["O", 0.1651, 0.467, 0.5988], ["Be", 0.9934, 0.3705, 0.626], ["Be", 0.5603, 0.1607, 0.3948], ["Be", 0.5628, 0.6059, 0.6452], ["O", 0.5361, 0.1267, 0.6363], ["O", 0.9201, 0.9556, 0.6354], ["O", 0.2508, 0.4401, 0.2454], ["O", 0.9819, 0.036, 0.4612], ["Be", 0.7728, 0.7144, 0.5643], ["Be", 0.3601, 0.683, 0.3054], ["O", 0.834, 0.612, 0.8781], ["O", 0.2721, 0.2012, 0.4447], ["O", 0.7334, 0.4827, 0.3494], ["Be", 0.9339, 0.7626, 0.8602], ["O", 0.5702, 0.0559, 0.356], ["Be", 0.0055, 0.1153, 0.6593], ["Be", 0.2195, 0.3278, 0.2842], ["Al", 0.2579, 0.8222, 0.8243], ["Be", 0.3932, 0.4543, 0.8563], ["O", 0.9832, 0.8407, 0.7336], ["Be", 0.8893, 0.5151, 0.8612], ["Be", 0.7581, 0.8651, 0.6399], ["O", 0.691, 0.3291, 0.716], ["O", 0.8319, 0.5772, 0.7082], ["Al", 0.0794, 0.4225, 0.3527], ["O", 0.7853, 0.0693, 0.2962], ["Be", 0.3481, 0.8301, 0.5632], ["O", 0.0073, 0.4778, 0.8587], ["Al", 0.0452, 0.9103, 0.6662], ["Be", 0.4187, 0.5274, 0.404], ["Be", 0.3445, 0.6665, 0.7374], ["O", 0.0724, 0.8973, 0.2821], ["O", 0.2994, 0.2896, 0.8624], ["O", 0.3981, 0.7623, 0.4222], ["Al", 0.2993, 0.2328, 0.5597], ["O", 0.2155, 0.9464, 0.6403], ["O", 0.3879, 0.8844, 0.8719], ["Be", 0.5704, 0.1839, 0.6923], ["O", 0.2765, 0.4418, 0.43], ["Be", 0.8603, 0.4496, 0.7155], ["O", 0.966, 0.119, 0.8388], ["O", 0.9502, 0.2138, 0.6471], ["O", 0.8832, 0.8635, 0.8424], ["O", 0.9684, 0.4786, 0.6617], ["O", 0.9288, 0.329, 0.5682], ["O", 0.9481, 0.7459, 0.3689], ["O", 0.8858, 0.0686, 0.5507], ["O", 0.421, 0.5843, 0.7661], ["Be", 0.6523, 0.7945, 0.3184], ["Be", 0.2918, 0.7707, 0.4574], ["O", 0.6653, 0.9149, 0.6643], ["Be", 0.0331, 0.8905, 0.3423], ["O", 0.347, 0.8107, 0.3234], ["Be", 0.7858, 0.2637, 0.5335], ["O", 0.237, 0.5716, 0.3425], ["O", 0.6623, 0.8712, 0.3696], ["O", 0.9905, 0.7396, 0.6332], ["Be", 0.3723, 0.178, 0.3196], ["O", 0.7146, 0.695, 0.3123], ["O", 0.4715, 0.8783, 0.5992], ["O", 0.4889, 0.1827, 0.8062], ["O", 0.906, 0.355, 0.3261], ["Be", 0.844, 0.0308, 0.4367], ["Al", 0.1109, 0.922, 0.7827], ["Be", 0.0685, 0.4971, 0.7088], ["O", 0.6833, 0.5717, 0.5345], ["O", 0.3698, 0.2766, 0.6246], ["Al", 0.7405, 0.4191, 0.4566], ["O", 0.4381, 0.63, 0.6386], ["O", 0.2768, 0.9315, 0.7703], ["O", 0.7629, 0.4112, 0.8229], ["O", 0.8197, 0.1997, 0.4829], ["Be", 0.2796, 0.5374, 0.643], ["Be", 0.8626, 0.1664, 0.5909], ["O", 0.7048, 0.6899, 0.7608], ["O", 0.3971, 0.1656, 0.707], ["O", 0.2269, 0.8593, 0.2162], ["Be", 0.5733, 0.0373, 0.6007], ["O", 0.7012, 0.7169, 0.6185], ["O", 0.577, 0.3571, 0.8977], ["Al", 0.3181, 0.0158, 0.4916], ["Be", 0.2274, 0.935, 0.2656], ["Be", 0.754, 0.055, 0.5152], ["Be", 0.9015, 0.1996, 0.3291], ["O", 0.5694, 0.7715, 0.8413], ["Be", 0.6849, 0.4865, 0.8559], ["O", 0.8455, 0.1298, 0.3887], ["O", 0.3042, 0.3317, 0.7243], ["O", 0.8079, 0.2225, 0.802], ["O", 0.5687, 0.0806, 0.74], ["Be", 0.2664, 0.328, 0.4707], ["Be", 0.044, 0.5491, 0.4536], ["Be", 0.1419, 0.1649, 0.3392], ["Be", 0.6861, 0.4655, 0.6803], ["Be", 0.5497, 0.5915, 0.3118], ["Be", 0.4931, 0.7988, 0.648], ["Al", 0.3689, 0.1097, 0.6298], ["Be", 0.2702, 0.439, 0.7455], ["O", 0.0874, 0.8071, 0.8382], ["Be", 0.8411, 0.1079, 0.8031], ["Be", 0.2792, 0.7155, 0.3751], ["O", 0.9104, 0.5688, 0.4502], ["O", 0.7032, 0.9355, 0.4709], ["Be", 0.7934, 0.382, 0.3532], ["O", 0.7439, 0.4769, 0.622], ["O", 0.7261, 0.3639, 0.5228], ["O", 0.0212, 0.4077, 0.4206], ["Al", 0.5432, 0.5108, 0.4904], ["O", 0.1278, 0.5324, 0.5051], ["O", 0.7014, 0.1124, 0.5667], ["Al", 0.6095, 0.9472, 0.7253], ["O", 0.1378, 0.9357, 0.4675], ["Be", 0.1417, 0.7972, 0.6168], ["Be", 0.0248, 0.1402, 0.5139], ["Al", 0.1465, 0.2202, 0.8211], ["Be", 0.9573, 0.9837, 0.5725], ["Be", 0.0758, 0.3823, 0.5417], ["O", 0.5361, 0.4716, 0.8252], ["O", 0.4527, 0.1132, 0.4452], ["Be", 0.5512, 0.5565, 0.7546], ["Be", 0.238, 0.1704, 0.7261], ["Be", 0.008, 0.7001, 0.4148], ["Be", 0.6944, 0.0247, 0.3545], ["Al", 0.1701, 0.5103, 0.8356], ["O", 0.7322, 0.2948, 0.4076], ["Be", 0.4301, 0.9695, 0.3259], ["O", 0.0931, 0.0313, 0.3698], ["O", 0.1552, 0.3722, 0.7946], ["O", 0.5376, 0.6331, 0.4469], ["O", 0.4821, 0.2488, 0.3651], ["O", 0.5549, 0.4912, 0.6911], ["Be", 0.9083, 0.3841, 0.8078], ["O", 0.0793, 0.2674, 0.3266], ["Be", 0.7135, 0.4604, 0.5632], ["H", 0.009, 0.8212, 0.2597], ["H", 0.3234, 0.4644, 0.2196], ["H", 0.748, 0.09, 0.2653], ["H", 0.3164, 0.8686, 0.2087], ["H", 0.3728, 0.8922, 0.9092], ["H", 0.9416, 0.0167, 0.8465], ["H", 0.605, 0.3067, 0.9214], ["H", 0.5595, 0.8356, 0.865]]}, "structure_after_r2scan": {"lattice_angstrom": [[11.0, 0.0, 0.0], [-5.5, 9.526, 0.0], [0.0, 0.0, 25.08]], "sites_fractional": [["Mo", 0.2114, 0.664, 0.0653], ["S", 0.8776, 0.3305, 0.0034], ["S", 0.8799, 0.3315, 0.1282], ["Mo", 0.3781, 0.9972, 0.0665], ["S", 0.045, 0.6643, 0.003], ["S", 0.0455, 0.6641, 0.1279], ["Mo", 0.2123, 0.1647, 0.0654], ["S", 0.879, 0.8307, 0.0035], ["S", 0.8798, 0.8315, 0.1283], ["Mo", 0.3787, 0.4982, 0.0655], ["S", 0.0457, 0.1643, 0.003], ["S", 0.0462, 0.1651, 0.1279], ["Mo", 0.5466, 0.8309, 0.0654], ["S", 0.2117, 0.4974, 0.0029], ["S", 0.2113, 0.4982, 0.1272], ["Mo", 0.5458, 0.3312, 0.0666], ["S", 0.2128, 0.9977, 0.0034], ["S", 0.2116, 0.9986, 0.128], ["Mo", 0.7125, 0.6645, 0.0662], ["S", 0.3804, 0.3318, 0.0037], ["S", 0.378, 0.3314, 0.1282], ["Mo", 0.8797, 0.9979, 0.0657], ["S", 0.5465, 0.6643, 0.0032], ["S", 0.5451, 0.6642, 0.1281], ["Mo", 0.7126, 0.1639, 0.0664], ["S", 0.3791, 0.8314, 0.0039], ["S", 0.3798, 0.8298, 0.1274], ["Mo", 0.879, 0.4979, 0.0658], ["S", 0.5454, 0.1631, 0.0052], ["S", 0.5454, 0.1637, 0.129], ["Mo", 0.0459, 0.831, 0.0658], ["S", 0.7117, 0.4978, 0.0047], ["S", 0.7131, 0.4983, 0.1287], ["Mo", 0.0454, 0.331, 0.0653], ["S", 0.7132, 0.9983, 0.0035], ["S", 0.7128, 0.9968, 0.1282], ["O", 0.1706, 0.1057, 0.7846], ["Be", 0.1257, 0.0599, 0.4281], ["O", 0.2652, 0.228, 0.2989], ["Al", 0.5683, 0.8072, 0.4284], ["Be", 0.1388, 0.4229, 0.4561], ["Be", 0.157, 0.5892, 0.561], ["O", 0.3482, 0.0387, 0.2947], ["O", 0.7336, 0.9715, 0.7751], ["Be", 0.416, 0.2314, 0.4229], ["Be", 0.8426, 0.2509, 0.4235], ["O", 0.1981, 0.7253, 0.5863], ["Be", 0.5667, 0.4164, 0.3677], ["Be", 0.8891, 0.5856, 0.6444], ["O", 0.4972, 0.6959, 0.2889], ["Be", 0.4023, 0.0775, 0.7583], ["O", 0.904, 0.8437, 0.5378], ["O", 0.1121, 0.0973, 0.6857], ["O", 0.1475, 0.7002, 0.4171], ["O", 0.2144, 0.5353, 0.7036], ["Be", 0.835, 0.7064, 0.7338], ["O", 0.4352, 0.8096, 0.7125], ["O", 0.1138, 0.1112, 0.5541], ["Al", 0.4503, 0.2853, 0.8552], ["O", 0.5702, 0.4109, 0.4382], ["O", 0.2647, 0.6751, 0.8004], ["Be", 0.4134, 0.6505, 0.8225], ["O", 0.3229, 0.545, 0.8689], ["O", 0.965, 0.4675, 0.756], ["Al", 0.7238, 0.821, 0.806], ["O", 0.3296, 0.8657, 0.5036], ["Be", 0.7963, 0.6435, 0.3383], ["O", 0.1101, 0.3028, 0.4984], ["O", 0.4773, 0.4894, 0.3529], ["Be", 0.4025, 0.3561, 0.6758], ["O", 0.3777, 0.3851, 0.5165], ["Al", 0.6572, 0.2539, 0.7838], ["O", 0.3547, 0.1075, 0.5519], ["Be", 0.9999, 0.9189, 0.4907], ["O", 0.1579, 0.4708, 0.5974], ["Be", 0.9869, 0.3741, 0.6241], ["Be", 0.5553, 0.161, 0.3917], ["Be", 0.5545, 0.6155, 0.636], ["O", 0.5333, 0.1336, 0.6366], ["O", 0.9146, 0.959, 0.6337], ["O", 0.2487, 0.4423, 0.2434], ["O", 0.9786, 0.0382, 0.4585], ["Be", 0.7681, 0.7199, 0.5597], ["Be", 0.3555, 0.6827, 0.3032], ["O", 0.8331, 0.6126, 0.8853], ["O", 0.2672, 0.2041, 0.4406], ["O", 0.727, 0.4822, 0.3446], ["Be", 0.9256, 0.7609, 0.8622], ["O", 0.5653, 0.0566, 0.3527], ["Be", 0.0007, 0.1187, 0.6581], ["Be", 0.2149, 0.3279, 0.2817], ["Al", 0.2489, 0.8208, 0.8258], ["Be", 0.3872, 0.4513, 0.8694], ["O", 0.9795, 0.843, 0.7327], ["Be", 0.8871, 0.5194, 0.8629], ["Be", 0.7517, 0.8729, 0.6371], ["O", 0.6796, 0.334, 0.7162], ["O", 0.8221, 0.5803, 0.7059], ["Al", 0.0744, 0.4229, 0.3501], ["O", 0.7808, 0.0685, 0.2932], ["Be", 0.3417, 0.8339, 0.5621], ["O", 0.0027, 0.4791, 0.8585], ["Al", 0.0405, 0.9141, 0.6652], ["Be", 0.4135, 0.5288, 0.4008], ["Be", 0.3353, 0.6714, 0.7386], ["O", 0.0682, 0.8992, 0.278], ["O", 0.2893, 0.2833, 0.8674], ["O", 0.3929, 0.7643, 0.4194], ["Al", 0.2959, 0.2317, 0.5569], ["O", 0.2088, 0.9474, 0.6386], ["O", 0.3769, 0.889, 0.8742], ["Be", 0.5579, 0.1859, 0.6936], ["O", 0.2719, 0.4436, 0.4277], ["Be", 0.8493, 0.4515, 0.7148], ["O", 0.9598, 0.1216, 0.8395], ["O", 0.9461, 0.2177, 0.6448], ["O", 0.8729, 0.8584, 0.8418], ["O", 0.9598, 0.4798, 0.6608], ["O", 0.9217, 0.3321, 0.5661], ["O", 0.9426, 0.7455, 0.3648], ["O", 0.8816, 0.0717, 0.5484], ["O", 0.4168, 0.5852, 0.7645], ["Be", 0.6475, 0.7954, 0.3149], ["Be", 0.2857, 0.7712, 0.4548], ["O", 0.6584, 0.9181, 0.6649], ["Be", 0.028, 0.8908, 0.3385], ["O", 0.3419, 0.8111, 0.3201], ["Be", 0.7776, 0.2649, 0.5313], ["O", 0.232, 0.5719, 0.34], ["O", 0.6561, 0.8706, 0.3667], ["O", 0.983, 0.7423, 0.6318], ["Be", 0.3669, 0.1769, 0.3156], ["O", 0.7106, 0.6967, 0.308], ["O", 0.4633, 0.8851, 0.5995], ["O", 0.481, 0.194, 0.8069], ["O", 0.9014, 0.3553, 0.3233], ["Be", 0.8396, 0.0294, 0.4335], ["Al", 0.1043, 0.9239, 0.7833], ["Be", 0.0592, 0.4993, 0.7085], ["O", 0.6781, 0.5748, 0.5312], ["O", 0.3653, 0.2782, 0.622], ["Al", 0.7331, 0.4178, 0.4537], ["O", 0.4281, 0.6368, 0.6364], ["O", 0.2708, 0.9328, 0.7727], ["O", 0.7583, 0.4186, 0.8247], ["O", 0.8123, 0.2022, 0.4806], ["Be", 0.2693, 0.5446, 0.6424], ["Be", 0.8575, 0.1691, 0.5887], ["O", 0.6962, 0.6962, 0.7567], ["O", 0.3852, 0.1588, 0.707], ["O", 0.2159, 0.835, 0.2177], ["Be", 0.5688, 0.0438, 0.6004], ["O", 0.6922, 0.728, 0.6117], ["O", 0.5806, 0.3275, 0.905], ["Al", 0.317, 0.0171, 0.4897], ["Be", 0.2215, 0.9276, 0.2631], ["Be", 0.749, 0.0569, 0.5126], ["Be", 0.8961, 0.1996, 0.3261], ["O", 0.5619, 0.7709, 0.841], ["Be", 0.6805, 0.4845, 0.8673], ["O", 0.8397, 0.1298, 0.3862], ["O", 0.2999, 0.3372, 0.7201], ["O", 0.8001, 0.227, 0.8025], ["O", 0.5614, 0.0854, 0.7419], ["Be", 0.262, 0.3294, 0.4679], ["Be", 0.0377, 0.5494, 0.4507], ["Be", 0.1369, 0.1646, 0.3359], ["Be", 0.6781, 0.4702, 0.6767], ["Be", 0.5459, 0.5935, 0.3082], ["Be", 0.485, 0.8059, 0.6482], ["Al", 0.3631, 0.1103, 0.6302], ["Be", 0.2638, 0.4397, 0.7449], ["O", 0.0778, 0.8057, 0.8386], ["Be", 0.8339, 0.1122, 0.8041], ["Be", 0.2744, 0.7164, 0.3723], ["O", 0.903, 0.5673, 0.4467], ["O", 0.6987, 0.9375, 0.4681], ["Be", 0.7874, 0.3818, 0.3497], ["O", 0.7375, 0.4809, 0.6191], ["O", 0.7166, 0.3637, 0.5203], ["O", 0.0163, 0.4084, 0.418], ["Al", 0.5379, 0.5118, 0.4869], ["O", 0.1211, 0.5345, 0.5028], ["O", 0.6953, 0.1132, 0.565], ["Al", 0.6033, 0.9532, 0.7261], ["O", 0.1373, 0.9401, 0.465], ["Be", 0.1338, 0.7985, 0.6152], ["Be", 0.021, 0.1423, 0.5115], ["Al", 0.1429, 0.2206, 0.8228], ["Be", 0.9531, 0.9862, 0.5705], ["Be", 0.0683, 0.3839, 0.5392], ["O", 0.5338, 0.4756, 0.8503], ["O", 0.449, 0.1154, 0.4426], ["Be", 0.5469, 0.5841, 0.7382], ["Be", 0.2379, 0.174, 0.7241], ["Be", 0.0, 0.6972, 0.4107], ["Be", 0.689, 0.0246, 0.3516], ["Al", 0.1647, 0.5093, 0.8359], ["O", 0.7266, 0.2956, 0.4043], ["Be", 0.4261, 0.9702, 0.3223], ["O", 0.0874, 0.0308, 0.3667], ["O", 0.1525, 0.3725, 0.7945], ["O", 0.5322, 0.6344, 0.4438], ["O", 0.476, 0.2483, 0.3615], ["O", 0.5483, 0.5045, 0.6832], ["Be", 0.8998, 0.389, 0.8081], ["O", 0.0748, 0.2678, 0.3238], ["Be", 0.7064, 0.4626, 0.5603], ["H", 0.003, 0.822, 0.2561], ["H", 0.3308, 0.4762, 0.2216], ["H", 0.7434, 0.0888, 0.2621], ["H", 0.2891, 0.812, 0.2194], ["H", 0.3635, 0.8771, 0.9121], ["H", 0.9343, 0.0207, 0.8472], ["H", 0.6134, 0.2651, 0.9159], ["H", 0.5511, 0.836, 0.8639]]}, "definitions": "The barrier for holes is the channel's valence edge less the insulator's, and that for electrons is the insulator's conduction edge less the channel's. By our own rule, the glass's valence edge passes over one filled level for every 20 anions, which in oxides usually puts it 0.2 to 0.7 eV under the highest, and with nitrogen can put it further. Its conduction edge passes over up to as many empty levels that are spread over fewer than ten atoms.", "run_times": ["r²SCAN and HSE06 on the channel in our DFT code, 2 runs (3 to 12 atoms): 8 to 30 s each on 16 vCPUs (AMD EPYC, Intel Xeon).", "melt, quench and vibrations of the glass with PET-MAD, 6 runs (147 atoms): 2,526 to 6,368 s each on 4 vCPUs (AMD EPYC).", "r²SCAN relaxation of the glass in our DFT code, 6 runs (147 atoms): 114 to 233 s each on 16 vCPUs (AMD EPYC).", "levels of the glass in our DFT code, once with HSE06 and twice with dielectric-dependent PBE0, 6 runs (147 atoms): 139 to 283 s each on 16 vCPUs (AMD EPYC, Intel Xeon).", "melt and quench of the film with PET-MAD, 16 runs (180 atoms): 2,249 to 5,730 s each on 4 vCPUs (AMD EPYC, Intel Xeon).", "relaxation of the sheet on the film with PET-MAD and D3, 16 runs (216 atoms): 363 to 1,248 s each on 4 vCPUs (AMD EPYC).", "r²SCAN+rVV10 relaxation of the stack in our DFT code, 16 runs (216 atoms): 49 to 238 s each on 16 vCPUs (AMD EPYC, Intel Xeon)."]}